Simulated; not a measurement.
{"formula": "ZrNbW4", "space_group": "F-43m", "property": "orbital make-up of the electronic states", "method": {"name": "r²SCAN, with Löwdin's projections of the states", "program": "our DFT code", "known_error": "In our tests on 61 crystals, our DFT code and VASP agreed within 0.05 eV on a centre and 1 point on a share nine times in ten, but another choice of orbitals often changes a share by 10 to 60% of itself, and typically moves a centre by 0.1 eV, or by 0.3 for an early metal's d and 0.7 for a metal's p."}, "notes": ["Our DFT code projects the states on free atoms' orbitals, made orthogonal by Löwdin's method, and our own script averages over energy, so counts and shares are approximate.", "A shell's centre is the mean energy of the middle 80% of its filled states, over all its element's atoms, and its marks are the means around their 10% and 90% points. Its count includes its share of the bonds, so a formally empty shell has one too.", "Energies are from the Fermi level, and states are counted down to −17 eV. A shell may have gaps between its marks, so its centre is a mean and needn't be a level. Weight in a distant band can pull a mark far out, and the centre too.", "Densities of states are of both spins, and are converged to about 5%, except beside narrow peaks and in dips. Those at the Fermi level are averaged over about 0.1 eV, so beside a steep edge they take in its tail.", "The rest of the states lies in shells that aren't named, such as most elements' outer s, or in no orbital, as between the atoms. Most metals' empty p shells aren't projected on, so their neighbours' counts and shares take in part of that weight.", "These states are calculated without spin–orbit coupling, which would split W 5d."], "structure": {"cell": {"a": 7.551}, "sites": [["Zr", "4a", 0, 0, 0], ["Nb", "4c", 0.25, 0.25, 0.25], ["W", "16e", 0.6249, 0.6249, 0.6249]], "relaxed_in": "r²SCAN", "starting_structure": "a calculated one from the Alexandria database"}, "values": {"filled_shells": {"Zr 4d": {"electrons_per_atom": 2.9, "centre_eV": -2.21, "lower_mark_eV": -4.6, "upper_mark_eV": -0.8}, "Nb 4d": {"electrons_per_atom": 4.1, "centre_eV": -2.14, "lower_mark_eV": -4.4, "upper_mark_eV": -0.9}, "W 5d": {"electrons_per_atom": 5.0, "centre_eV": -2.74, "lower_mark_eV": -4.7, "upper_mark_eV": -1.1}}, "states_at_the_fermi_level_per_eV_per_atom": 0.43, "mean_states_per_eV_per_atom_in_ranges_from_the_fermi_level": {"−1.5 to 0 eV": 0.73, "−0.3 to 0 eV": 0.41, "0 to 0.3 eV": 0.53, "0 to 1.5 eV": 0.9}, "shares_at_the_fermi_level_percent": {"W 5d": 58, "Nb 4d": 16, "Zr 4d": 14, "the rest": 12}, "states_at_the_fermi_level_per_eV_per_atom_of_its_element": {"Zr 4d": 0.36, "Nb 4d": 0.42, "W 5d": 0.37}}, "ground_state": {"method": "r²SCAN", "program": "our DFT code", "energy_above_hull_meV_per_atom": 69, "magnetic_order": "none"}, "notes_on_the_results": {"notes": ["Within 1.5 eV of the Fermi level the density of states, per eV and atom and averaged over about 0.1 eV, is highest (1.87) at +0.65 eV. It stays above half of that from +0.48 to +0.83 eV. Within 1.5 eV of the Fermi level it is lowest (0.35) at −0.50 eV."]}, "run_times": {"this_property": ["Our DFT code, r²SCAN single point with density of states (6 atoms, 8×8×8 k-mesh, 15×15×15 k-mesh for the density of states): 29 s on 4 vCPUs (AMD EPYC)."]}}